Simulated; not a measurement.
{"formula": "Nb3Au", "space_group": "Pm-3n", "property": "magnetic ground state among collinear orders", "method": {"name": "r²SCAN", "program": "dft", "known_error": "On metals with no moment on V to Ni or in an f shell in our tests, it told rightly whether a magnet has a net moment or is an antiferromagnet in 4 of 7, gave moments to 7 of 18 that have no magnetic order, and made weak magnets' moments several times too large."}, "notes": ["The moments are spins alone, and a site's is that within a sphere whose radius is about 0.4 of its atom's shortest bond.", "The polarisation is averaged over about 0.1 eV.", "The values leave out spin–orbit coupling."], "caution": "Some of these results are doubtful; see the notes after them.", "structure": {"cell": {"a": 5.218}, "sites": [["Nb", "6c", 0.25, 0, 0.5], ["Au", "2a", 0, 0, 0]], "relaxed_in": "r²SCAN", "starting_structure": "a measured one from the Crystallography Open Database"}, "values": {"magnetic_order": "ferromagnetic", "kind_of_order_is_decided_in_this_method": false, "net_moment_μB_per_formula_unit": 0.68, "magnetisation_T": 0.11, "site_moments_μB": {"Nb": 0.14, "Au": 0.04}, "spin_polarisation_at_fermi_level_percent": 14, "list_of_orders": [{"order": "parallel spins", "energy_meV_per_magnetic_atom": 0}, {"order": "no moments", "energy_meV_per_magnetic_atom": 1.9}]}, "ground_state": {"method": "r²SCAN", "program": "dft", "energy_above_hull_meV_per_atom": 6}, "notes_on_the_results": {"notes": ["By their coarse meshes of k-points, the list's energies can be several meV off.", "The magnetic order is undecided, since the lowest states are too close to rank with confidence. One of them has no moments, and the values are for another. DFT often gives a metal weak moments that the real one lacks, so this one's may not be real.", "This is the lowest state found from ten collinear starts. The list's distances and energies, per Nb, are from rougher runs with fewer k-points, on the structure relaxed from parallel spins. With the full k-points, and relaxed only where that promised a gain, the best other state lies 1.5 meV per Nb higher."]}}